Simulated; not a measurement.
{"formula": "Ba3AgGa4", "space_group": "Pmmn", "property": "plasma frequency and Fermi velocity", "method": {"name": "r²SCAN", "program": "The DFT code and BoltzTraP2 26.3.1", "known_error": "In our tests on 28 metals, its plasma frequencies missed the measured ones by 13% in the median and were mostly too high, most of all in the magnets Fe and FeSn, at 1.7 and 2.6 times the measured."}, "notes": ["BoltzTraP2 interpolated the bands from 216 irreducible k-points. The sums over the Fermi surface are at 300 K, without spin–orbit coupling. The plasma frequency is Drude's, unscreened. All electrons are taken to have one mean free path λ, which isn't calculated. Correlations that make electrons heavier are left out."], "values": {"plasma_frequency_eV": 2.24, "rms_fermi_velocity_1e5_m_per_s": 4.35, "resistivity_times_mean_free_path_1e-16_ohm_m2": 44.9, "lowest_plasma_frequency_eV": 0.85, "highest_plasma_frequency_eV": 3.1, "resistivity_times_mean_free_path_along_best_axis_1e-16_ohm_m2": 24.1, "resistivity_times_mean_free_path_along_worst_axis_1e-16_ohm_m2": 249}, "structure": {"origin_choice": 2, "cell": {"a": 6.243, "b": 12.355, "c": 6.299}, "sites": [["Ba", "2a", 0.25, 0.25, 0.0526], ["Ba", "4e", 0.25, 0.498, 0.6813], ["Ag", "2b", 0.25, 0.75, 0.8134], ["Ga", "4e", 0.25, 0.6352, 0.1835], ["Ga", "4f", 0.5147, 0.25, 0.5481]], "relaxed_in": "r²SCAN", "starting_structure": "a calculated one from the Alexandria database"}, "ground_state": {"method": "r²SCAN", "program": "dft", "energy_above_hull_meV_per_atom": 80, "magnetic_order": "none"}, "notes_on_the_results": {"notes": ["The plasma frequency is 3.10 eV along a, 2.16 along c and 0.85 along b, with a root mean square of 2.24. On their own k-mesh, these sums have 0.31 states per eV and atom at the Fermi level.", "The resistivity times λ is 24.1 × 10⁻¹⁶ Ω m² along a, 46.7 along c and 249 along b, with a harmonic mean of 44.9."]}, "run_times": {"this_property": ["r²SCAN single point with band energies, 5 runs (16 atoms, 100 k-points): from 13 s (bands at 42 k-points) to 51 s (bands at 320 k-points) on 16 vCPUs, summing to 2.3 min.", "BoltzTraP2, band interpolation and Boltzmann transport, 3 runs (16 atoms): from 3 s (10 bands, 92 irreducible k-points) to 4 s (8 bands, 42 irreducible k-points) on 4 vCPUs (Intel Xeon), summing to 10 s.", "Together these used 37 vCPU-minutes."]}}